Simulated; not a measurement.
{"material": "amorphous Al₈₈Y₆.₄Ni₅.₆", "nominal_atomic_percent": {"Al": 88.0, "Ni": 5.6, "Y": 6.4}, "how_its_cells_were_made": "The learned potential PET-MAD-S 1.6 cooled 6 melts of about 100 atoms (starting temperature 1100 to 1200 K) at 12 to 13 K/ps, with its pressure corrected to DFT's, to 45% of their starting temperature, and then to 300 K in a few ps. VASP, in r²SCAN at one k-point, without spin, then relaxed each glass's atoms and volume at 0 K. So fast a quench leaves more disorder than a real glass has, and the composition may really crystallise or unmix.", "cell": "Number 5 of 6. One cell's values scatter about the glass's.", "atoms_in_the_cell": {"Al": 88, "Ni": 6, "Y": 6}, "structure": {"method": "A learned potential's quench, relaxed in r²SCAN by VASP.", "cubic_cell_side_angstrom": 11.96, "positions_angstrom": {"Al": [[5.26, 6.66, 8.98], [10.81, 4.71, 1.39], [1.25, 8.05, 11.17], [0.52, 0.69, 10.42], [11.45, 11.07, 1.94], [0.55, 5.15, 9.01], [3.82, 8.54, 10.54], [11.37, 10.08, 11.29], [10.25, 5.17, 10.47], [9.52, 5.31, 7.99], [6.27, 9.1, 9.77], [0.74, 8.74, 1.76], [3.7, 4.48, 8.07], [2.5, 1.94, 11.82], [11.1, 11.04, 8.71], [10.63, 10.28, 4.43], [10.68, 0.14, 6.37], [3.35, 5.58, 2.22], [8.88, 9.66, 10.11], [5.2, 5.84, 4.15], [7.37, 10.04, 2.62], [5.28, 9.83, 0.53], [7.96, 7.47, 7.67], [5.55, 6.45, 0.74], [9.69, 0.46, 10.73], [10.38, 7.47, 11.93], [7.63, 8.34, 0.46], [5.73, 0.24, 8.68], [5.32, 3.46, 5.99], [3.25, 8.01, 1.13], [8.06, 6.84, 10.2], [0.76, 5.4, 3.59], [4.85, 0.51, 0.43], [0.87, 6.42, 6.45], [5.13, 11.54, 3.31], [8.25, 11.52, 5.16], [9.03, 10.85, 0.75], [3.98, 9.95, 8.13], [2.6, 7.56, 4.03], [11.76, 1.61, 1.03], [0.48, 0.26, 4.29], [1.75, 3.45, 1.93], [9.47, 2.93, 11.76], [6.89, 2.02, 4.29], [9.43, 2.23, 5.24], [1.57, 10.07, 9.42], [3.55, 7.41, 6.64], [8.2, 5.42, 0.65], [9.87, 6.1, 3.65], [8.52, 11.91, 8.3], [8.98, 3.3, 2.66], [9.61, 9.65, 6.98], [2.97, 5.05, 5.41], [4.68, 2.58, 10.0], [6.56, 4.17, 2.5], [11.52, 2.86, 3.44], [6.3, 4.64, 10.81], [2.86, 11.91, 5.54], [9.8, 8.72, 2.35], [1.18, 0.71, 7.52], [2.34, 10.32, 3.35], [7.5, 2.19, 9.91], [6.99, 11.51, 10.95], [10.94, 4.45, 5.72], [2.12, 7.43, 8.75], [4.11, 9.6, 5.3], [10.24, 7.12, 6.2], [5.69, 0.09, 6.01], [4.63, 3.36, 0.75], [2.04, 2.52, 4.69], [3.82, 1.75, 7.33], [6.85, 4.57, 8.21], [7.35, 6.89, 2.84], [7.42, 2.11, 7.1], [1.05, 6.0, 0.86], [5.12, 8.49, 3.04], [3.23, 0.26, 9.7], [1.23, 3.66, 6.95], [6.11, 7.74, 5.72], [4.14, 3.45, 3.42], [9.48, 0.65, 2.92], [7.49, 1.38, 1.06], [8.46, 8.59, 4.78], [3.05, 1.02, 2.57], [6.88, 9.94, 7.21], [11.88, 7.96, 4.2], [1.93, 2.78, 9.32], [0.38, 3.69, 11.32]], "Ni": [[5.2, 5.73, 6.65], [5.52, 1.82, 2.34], [6.38, 9.99, 4.77], [4.35, 1.56, 4.75], [11.32, 6.93, 2.12], [11.84, 2.13, 5.72]], "Y": [[7.88, 5.02, 5.43], [2.14, 10.92, 0.37], [11.05, 7.91, 9.03], [10.57, 2.42, 8.5], [3.19, 5.34, 10.98], [1.18, 9.56, 6.38]]}}, "density": {"method": "The volume that VASP's r²SCAN gave after the learned potential's quench.", "known_error": "Against 31 measured amorphous metals it was 3% high on average, and its root-mean-square error in a change was 9%.", "g_per_cm3": 3.16}, "resistivity": {"method": "Calculated by the Kubo–Greenwood formula, in r²SCAN without spin, by our plane-wave PAW DFT code, at 500 eV on a shifted 3×3×3 mesh. The formula's delta function is broadened to a half-width of 0.1 eV at 1/e of its height. The conductivity is averaged over the axes. The structure is VASP's relaxed one, with no thermal motion, so the temperature enters only by the Fermi function. Spin–orbit coupling, localisation beyond the cell, and a real sample's impurities, voids and surfaces are left out.", "known_error": "It narrowly missed our bar on 93 measured amorphous metals with under 40% of Mn, Fe and Co. It was about 10% low on average, and the root-mean-square error of the logarithm was 26% (32% among films), against 53% for one constant. By a split made afterwards, the 71 that are based on transition metals give 21% against 28%, with 83% of clearly different pairs in the right order, where our bar is 85%. All ten that measure over 300 µΩ cm came out at 0.4 to 0.7 of that. Only one of the 93 held nitrogen, and none was a boride or phosphide of an early transition metal.", "cautions": ["Some of these results are doubtful; see the notes after them."], "at_300_k_microohm_cm": 52.5, "at_other_broadenings_microohm_cm": {"0.05 eV": 54.0, "0.2 eV": 58.2, "0.4 eV": 59.9}, "notes_on_the_results": {"cautions": ["In this cell, the program found no broadening at which the conductivity is level at 300 K.", "Among the 16 checked alloys that were calculated at under 100 µΩ cm, one constant did nearly as well as this method (27% against 24%), and so good a conductor can need a larger cell."]}}, "density_of_states": {"method": "Our sums over the same levels, in r²SCAN without spin, by our plane-wave PAW DFT code, each broadened by exp(−x²/s²) with s = 0.15 eV, and counting both spins.", "known_error": "It wasn't checked against measurements. A measured Sommerfeld coefficient is larger than the bare one, by the electrons' coupling to vibrations and spins.", "at_the_fermi_level_per_ev_and_atom": 0.38}, "run_times": ["r²SCAN ground state and Kubo–Greenwood sums in our DFT code (100 atoms): 84 s on 16 vCPUs (AMD EPYC)."]}